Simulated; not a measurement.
{"formula": "Ca5AuZn4", "space_group": "P4/mmm", "property": "optical response and colour of a metal", "method": {"name": "r²SCAN", "program": "dft", "known_error": "In our tests on 21 metals, its reflectance near 633 nm missed the measured one by 4 percentage points in the median, but by 19 to 28 in copper, TiN and AuAl₂, and in an earlier test by 38 in VN."}, "notes": ["The spectrum is that of independent particles, without local fields or spin–orbit coupling. The free electrons' damping isn't calculated, but taken as 0.1 eV. The transitions between bands are smeared by 0.1 eV, and their lifetimes, which would smooth peaks and dips, are left out.", "A reflectance is a flat surface's at normal incidence, and the colour is that of its mirror reflection in daylight. They and ε are means over polarisations. The film is free-standing and has that mean ε, and the sunlight is AM1.5G. The sphere is far smaller than the wavelength, and a value for a range is a mean over photon energy. The dip is the lowest clear local minimum from 390 to 750 nm, and its place is only rough.", "The lowest plasmon is taken as the first energy at which ε₁ rises through zero with an ε₂ under 2, or under 5 if that zero is sharp. The strongest peak of energy loss can lie far higher. Over 8 eV ε₁ often grazes zero, so the plasmon can be many eV wide, and another zero could have counted. Its energy hasn't been tested against measurement."], "values": {"unscreened_plasma_energy_of_free_electrons_eV": 5.8, "least_unscreened_plasma_energy_over_polarisations_eV": 5.54, "polarisation_of_plasmon_and_onset": "none, as they are those of the mean ε", "lowest_plasmon_eV": 11.53, "interband_onset_eV": null, "reflectance_percent": {"450 nm": 49, "550 nm": 49, "633 nm": 55, "650 nm": 63}, "permittivity_at_633_nm": {"ε1": -4.1, "ε2": 4.6}, "dip_in_reflectance": {"wavelength_nm": 600, "reflectance_percent": 42}, "interband_ε2": {"0.5 eV": 46, "0.75 eV": 17, "1 eV": 8.3, "1.25 eV": 5.2, "1.5 eV": 4.1, "2 eV": 4.7, "3 eV": 6.3, "5 eV": 4.5}, "plasmonic_quality_−ε1/ε2_at_633_nm": 0.88, "colour_CIELAB": {"L*": 75, "a*": 0, "b*": -1, "C*": 1}, "sunlight_absorbed_by_an_opaque_piece_percent": 29, "daylight_through_a_10_nm_film_percent": 46, "width_of_hyperbolic_range_eV": 0.0, "absorption_of_a_small_sphere_in_water_um2_per_um3": {"400 to 700 nm": 37, "700 to 1350 nm": 4.6}, "mean_interband_ε2_from_800_to_2500_nm": 13}, "structure": {"cell": {"a": 3.646, "c": 18.203}, "sites": [["Ca", "1a", 0, 0, 0], ["Ca", "2g", 0, 0, 0.2008], ["Ca", "2g", 0, 0, 0.4029], ["Au", "1d", 0.5, 0.5, 0.5], ["Zn", "2h", 0.5, 0.5, 0.1007], ["Zn", "2h", 0.5, 0.5, 0.2996]], "relaxed_in": "r²SCAN", "starting_structure": "a calculated one from the Alexandria database"}, "ground_state": {"method": "r²SCAN", "program": "dft", "energy_above_hull_meV_per_atom": 50, "magnetic_order": "none"}, "notes_on_the_results": {"notes": ["The free electrons' plasma energy is 5.80 eV (5.9 across c and 5.5 along c). The mean ε₁ first rises through zero at 7.10 eV, but with an ε₂ of 2.1 that is too damped to count as a plasmon. With such a loss a zero counts only if its width is under a fifth of its energy, and this one's width is 2.37 eV. The lowest zero that is sharp, or has little loss, is the plasmon at 11.53 eV.", "Up to 8 eV, the mean ε₂ of the transitions between bands has local peaks of 8.7 at 2.3 eV, 5.3 at 4.8 eV and 3.3 at 7.6 eV. It is already over 1 at 0.3 eV, the lowest energy that is looked at, so no onset is given. A clear window, in which it stays under 1 just above the plasmon, is looked for only where the plasmon lies under 5 eV.", "Between 0.5 and 5 eV, a small sphere of it in water absorbs with its most prominent peak at 1.96 eV, where its cross-section for each volume is 45 μm² per μm³ and ε is −3.9 + 4.5i for the polarisation that absorbs most. By 5 eV that cross-section has risen further, to 111. The sphere's plasmon needs ε₁ near −3.5 and a small ε₂.", "From 7.43 eV to 7.52 eV, ε₁ is negative for one polarisation and positive for another. But to count as hyperbolic it has to be larger in size than ε₂ in both, and no such range is 0.05 eV wide. Within that stretch it comes nearest at 7.46 eV, where ε is 0.13 + 2.9i across c and −0.14 + 3.1i along c."]}, "run_times": {"this_property": ["r²SCAN single point with independent-particle optics (10 atoms, 288 k-points, 156 bands, k·p interpolation between the k-points): 1.9 min on 4 vCPUs (AMD EPYC)."]}}